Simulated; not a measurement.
{"formula": "Ti2O3", "space_group": "R-3c", "property": "sound speeds, the Debye temperature, and rough estimates of the thermal conductivity", "method": {"name": "Christoffel's equation for sound, starting from the crystal as relaxed in revPBE+D3", "program": "dft", "run_in": "revPBE+D3", "by_quantity": ["Debye temperature, longitudinal speed of sound, transverse speed of sound: revPBE+D3, from the elastic constants"], "in_general": "The elastic constants, from strained cells in the ground state's own method, give the speeds and the Debye temperature. Cahill's model gives the conductivity of a glass, and Slack's formula a rough one for the crystal, with no scattering calculated and the anharmonicity guessed from Poisson's ratio. In our test on 51 measured crystals, with r²SCAN's elastic constants, Slack's was typically off by a factor of 2.6, either way. The ground state's own program gives the stresses. Our own scripts fit the elastic constants to them, and apply the published formulas."}, "structure": {"cell": {"a": 5.065, "c": 13.839}, "sites": [["Ti", "12c", 0, 0, 0.1549], ["O", "18e", 0.3149, 0, 0.25]], "relaxed_in": "revPBE+D3", "starting_structure": "a measured one from the Crystallography Open Database"}, "values": {"longitudinal_sound_speed_of_a_polycrystal_in_km/s": 8.56, "shear_sound_speed_of_a_polycrystal_in_km/s": 4.35, "Debye_mean_of_the_sound_speeds_in_km/s": 4.87, "highest_sound_speed_in_any_direction_in_km/s": 8.77, "lowest_sound_speed_in_any_direction_in_km/s": 4.09, "acoustic_impedance_of_a_polycrystal_in_MRayl": 39.9, "Debye_temperature_from_the_elastic_constants_in_K": 667, "least_lattice_thermal_conductivity_at_300_K_by_Cahill's_model_in_W/(m_K)": 1.47, "lattice_thermal_conductivity_at_300_K_by_Slack's_formula_in_W/(m_K)": null}, "notes_on_the_results": {"notes": ["Sound, from the elastic constants by the DFT code's revPBE+D3: in a polycrystal 8.56 km/s lengthwise and 4.35 in shear, from a bulk modulus of 224 GPa, a shear modulus of 88.0 GPa and a density of 4.66 g/cm³. Its acoustic impedance is 39.9 MRayl.", "The three waves' speeds in km/s are 8.57, 4.65 and 4.22 along a; 8.21, 4.55 and 4.55 along c. Over all directions they range from 4.09 to 8.77.", "Debye temperature: 667 K, from a mean speed of 4.87 km/s, which is over the single crystal's directions and weights the slowest waves most.", "Cahill's model gives 1.47 W/(m K) at 300 K for the conductivity that its lattice would have as a glass, which is roughly the least that it could have.", "In revPBE+D3 it is a metal, whose electrons carry and scatter heat, so Slack's estimate is left out."]}, "run_times": {"this_calculation": ["revPBE+D3 relaxation in a fixed cell for the elastic constants, 4 runs (10 atoms, 14×14×14 k-mesh, 5 steps): 53 to 79 s each on 16 vCPUs, summing to 4.7 min."]}}